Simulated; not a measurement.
{"formula": "Mn2VF6", "space_group": "P4_2/mnm", "property": "electric field gradients and quadrupole couplings", "method": {"name": "r²SCAN+U (U = 1.7 eV on Mn and 1 eV on V)", "program": "dft", "known_error": "In our tests on 74 crystals, none a known magnet or with a U, 83 quadrupole couplings lay typically 10% from the measured ones, but small ones can be far off, and in four salts with nearly degenerate d orbitals Fe's Mössbauer splittings were mostly 1.6 to 3 times too large."}, "notes": ["The gradients are for atoms at rest. Vzz is the tensor's principal value of largest size. A coupling is the size of eQVzz/h, for the isotope's tabulated quadrupole moment Q (Stone, IAEA, INDC(NDS)-0833, 2021). A site's number counts its element's sites in the structure's order.", "The gradients are those of the magnetic state, whose order, uneven filling of the orbitals or slight distortion can give a site a gradient or an asymmetry that the structure's symmetry forbids. Where it makes a site's atoms differ, the largest is given. An NQR line leaves out the hyperfine field of that order, which would split it.", "The remaining notes are on the crystal's structure and ground state.", "In our tests on five chlorides and bromides, the gap in r²SCAN with a U was up to 1.5 eV too narrow. We have tested no fluoride, whose gap may be several eV too narrow.", "r²SCAN+U can choose the wrong magnetic order, or give one to a crystal that really has none."], "structure": {"cell": {"a": 4.859, "c": 9.896}, "sites": [["Mn", "4e", 0, 0, 0.3339], ["V", "2a", 0, 0, 0], ["F", "4f", 0.3031, 0.3031, 0], ["F", "8j", 0.3069, 0.3069, 0.3354]], "relaxed_in": "r²SCAN+U (U = 1.7 eV on Mn and 1 eV on V)", "starting_structure": "a calculated one from the Alexandria database"}, "values": {"sites": {"Mn": {"Vzz_1e21_V_per_m2": 2.63, "asymmetry": 0.23, "isotope": "55Mn", "quadrupole_coupling_size_MHz": 21.0, "highest_NQR_line_MHz": 6.24}, "V": {"Vzz_1e21_V_per_m2": 1.31, "asymmetry": 0.59, "Vzz_axis": "at right angles to c", "isotope": "51V", "quadrupole_coupling_size_MHz": 1.65, "highest_NQR_line_MHz": 0.34}, "F1": {"Vzz_1e21_V_per_m2": -6.05, "asymmetry": 0.42}, "F2": {"Vzz_1e21_V_per_m2": -5.89, "asymmetry": 0.28}}}, "ground_state": {"method": "r²SCAN+U", "program": "dft", "energy_above_hull_meV_per_atom": 2, "magnetic_order": "antiferromagnetic"}, "notes_on_the_results": {"notes": ["By Löwdin's projections, V's d orbitals hold 3.47 electrons, and dxy + dx²−y² − (dxz + dyz)/2 − dz² is −0.06, with z along the axis of Vzz. These counts move charge from anions to cations, so they compare only between sites with like neighbours, and to about 0.03 electron. A positive imbalance makes Vzz more positive, but uneven p orbitals, which aren't counted, often outweigh it."]}, "run_times": {"this_property": ["r²SCAN+U single point with electric field gradients (18 atoms, 192 k-points, spin-polarised): 29 s on 16 vCPUs (AMD EPYC).", "r²SCAN+U single point (18 atoms, 192 k-points, spin-polarised): 27 s on 16 vCPUs (AMD EPYC).", "Together these used 15 vCPU-minutes."]}}